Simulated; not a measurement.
{"step": "Co(CH2CHCH2)(CO)3* → Co(CH2CHCH2)(CO)2* + CO*", "face": "Co(0001)", "about": "Part of a network of reactions for the thermal atomic layer deposition of Co on itself. The slab was cut from the crystal at rev-vdW-DF2's lattice (a = 2.478, c = 4.003 Å), and is 6.0 Å thick, with its lowest 50% of atoms held. It's a magnet in rev-vdW-DF2, with up to 1.7 μB on an atom, and the learned potentials that proposed its structures take no spin. In rev-vdW-DF2's tests of this slab with Cl, CO and an adatom, a finer k-mesh than the energies' moved an energy of adsorption by up to 0.02 eV (1.2%), a wider cell (where the site was the same) by 0.01 eV (0.7%), and more held layers by 0.02 eV (0.9%), where the percentages are of those energies' mean size. r²SCAN+rVV10 makes the clean slab a stronger magnet than rev-vdW-DF2 does (1.80 μB an atom against 1.67), and can stand apart on it: counted from CH₄ and H₂, it puts a C atom 0.67 eV higher, against at most 0.13 on the pure metals without spin.", "method": "Plane-wave PAW DFT in our DFT code. rev-vdW-DF2 made the structures and vibrations, from starts that learned potentials proposed, and r²SCAN+rVV10, optB88-vdW and RPBE are single points on those structures. optB88-vdW is close kin to rev-vdW-DF2, so their agreement shows little, and RPBE has no dispersion, so it binds large fragments too weakly. A star marks what is adsorbed. Each fragment is alone in its cell on a clean face, where a film that grows is crowded and rough. Energies are electronic, with no zero-point energy unless they say so. The slab is Co100, with its lowest 50 atoms held, in a cell of 1.33 nm² by 22.5 Å, with a dipole correction. Its k-mesh is 2×2 shifted for structures and 2×2 shifted for energies, which are extrapolated from a Gaussian smearing of 0.2 eV. Each energy had a search for lower electronic states. rev-vdW-DF2's also tested for a magnet, and the other methods have spin only where it found one. Wavenumbers are with the slab held still, so by the reduced mass the stretch of a bond to one of its atoms is too low, by up to about half where that atom is much the lighter. Reactants and products are each at their lowest found, and apart, from runs that aren't among those timed here. For a metal complex that any cycle doses, a whole silane, H2, O2, O3 and N2O, that is only among the forms in which it lands from the gas. Free molecules and solids were relaxed in rev-vdW-DF2 too, in cells and meshes of their own, and each method has one cutoff for them and the slab. Atoms count as bonded within 1.22 times the sum of their covalent radii plus 0.1 Å, and hollows of different stacking aren't told apart.", "search": "The learned potential PET-MAD began 18 scans and 40 guesses with the bonds half made, and refined the lowest, which it also tried at 24 other places. Another learned potential climbed from 32 copies of the lowest tops. DFT tried 2 of the lowest paths, and a lower one may exist. Moves between sites and conformers are taken to be faster than the step. One calculator jumped between all these structures, which is the likely cause of any warning on its trajectory's energy.", "known_errors": ["Against 15 barriers of small molecules on Ru, Rh, Ir and NiAl, derived from measurements (three are those of functionals that match molecular beams, one of them RPBE), the mean absolute error was 0.41 eV (46% of the mean size) in rev-vdW-DF2, 0.50 (55%) in r²SCAN+rVV10, 0.35 (39%) in optB88-vdW and 0.16 (18%) in RPBE. On average rev-vdW-DF2 put the 7 from the gas 0.56 eV (77%) too low, the 5 splittings on the surface 0.29 eV (31%) too low and the 3 recombinations 0.28 eV (22%) too high. In rev-vdW-DF2, 29 differences between them of over 0.2 eV (0.87 on average) were 58% off, and 86% had the right sign. So rev-vdW-DF2 missed our pass mark (0.2 eV and 25%, with differences under 50% off and 85% right in sign). RPBE met it. Trends between faces are barely tested. No measured case had a halogen, a precursor or a large ligand, or was on Mo or a silicide.", "In all 26 whole reactions that were checked against tabulated enthalpies (of metal halides, carbonyls and RuO₄), all four methods put the way from the gaseous precursor to the film too far uphill, by a mean 1.6 to 1.9 eV a molecule (47% to 57% of the mean size). Their spread doesn't show this error, and how it's shared among the steps is unknown.", "A random 162 steps were searched again on PET-MAD alone, about three times as hard and from another seed. In rev-vdW-DF2 its top was over 0.1 eV lower (about 14% of a typical barrier) in 24, and that much higher in 11. Only 10 of the lower ones were converged saddles that lead to the products, and those were at most 0.5 eV lower.", "As a test of the program alone, VASP made r²SCAN+rVV10 single points on the same structures for 1099 steps of smaller fragments without spin. Its barriers differed from our DFT code's by a mean 0.004 eV (0.6% of their mean size), and by at most 0.03."], "outcome": "The top is a saddle that was converged on DFT's forces, with a negative curvature along its mode. DFT relaxations from its two sides gave the structures before and after it. Those could stop at 0.05 eV/Å, so either may be a shelf and no true minimum. The saddle's mode hardly changes the reacting Co–O distance, so it's mainly another motion, such as a turn, a slide or an approach to the slab.", "top_above_the_reactants_eV": {"r²SCAN+rVV10": 0.26, "optB88-vdW": 0.13, "RPBE": 0.13}, "top_above_the_free_molecule_eV": {"rev-vdW-DF2": -2.49, "r²SCAN+rVV10": -2.49, "optB88-vdW": -2.33, "RPBE": -0.09, "range": "2.40 eV, 130% of their mean size (0.16 eV without RPBE)", "signs": "agree"}, "reaction_energy_eV": {"rev-vdW-DF2": -0.52, "r²SCAN+rVV10": -0.36, "optB88-vdW": -0.48, "RPBE": -0.55, "range": "0.19 eV, 40% of their mean size (0.16 eV without RPBE)", "signs": "agree"}, "rates": {"about": "By transition-state theory, at kT/h over the highest in free energy of the top and the two sides, with no tunnelling, diffusion or count of equivalent paths. Where two fragments meet, a constant is per site, and is to be multiplied by both coverages. The adsorbate's atoms vibrate harmonically on a rigid slab, with imaginary modes and those under 50 cm⁻¹ raised to that, which understates the entropy of what is loosely bound.", "°C": [200, 300, 400], "forward": {"rev-vdW-DF2_zero_point_change_to_the_top_eV": -0.01, "rev-vdW-DF2_prefactor_over_the_top_at_300_°C_per_s": "3.0e+12", "log10_rate_constant_per_s": {"rev-vdW-DF2": [10.9, 11.2, 11.4], "r²SCAN+rVV10": [9.8, 10.3, 10.6], "optB88-vdW": [11.1, 11.4, 11.6], "RPBE": [11.1, 11.3, 11.5], "range": [1.3, 1.1, 1.0], "range_without_RPBE": [1.3, 1.1, 1.0]}}, "backward": {"rev-vdW-DF2_zero_point_change_to_the_top_eV": 0.06, "rev-vdW-DF2_prefactor_over_the_top_at_300_°C_per_s": "1.7e+12", "log10_rate_constant_per_s": {"rev-vdW-DF2": [4.4, 5.8, 6.7], "r²SCAN+rVV10": [5.1, 6.3, 7.1], "optB88-vdW": [5.1, 6.3, 7.2], "RPBE": [4.3, 5.7, 6.6], "range": [0.8, 0.6, 0.6], "range_without_RPBE": [0.7, 0.5, 0.5]}}, "from_the_gas": {"about": "Of an ideal gas that is trapped at every collision, and then either leaves or takes this step, on 15 sites a nm².", "collisions_per_site_and_s_at_10_Pa": [6000.0, 5400.0, 5000.0], "log10_chance_per_collision": {"rev-vdW-DF2": [0.0, 0.0, 0.0], "r²SCAN+rVV10": [0.0, 0.0, 0.0], "optB88-vdW": [0.0, 0.0, 0.0], "RPBE": [-5.0, -5.3, -5.4], "range": [5.0, 5.3, 5.4], "range_without_RPBE": [0.0, 0.0, 0.0]}}}, "in_rev-vdW-DF2": {"apart": {"Co(CH2CHCH2)(CO)3*": "Co to 3 Co; C to 1 Co; C to 3 Co (×3); O to 1 Co", "Co(CH2CHCH2)(CO)2*": "Co to 3 Co; C to 3 Co (×2); C to 1 Co", "CO*": "C to 3 Co"}, "along_the_path": {"before": {"eV_against_the_top_on_the_structures_mesh": -0.02, "parting_Co1–O15_Å": 2.16, "bonded": "Co to 3 Co; C to 1 Co; C to 2 Co; C to 3 Co (×2); O to 1 Co"}, "top": {"eV_against_the_top_on_the_structures_mesh": 0.0, "parting_Co1–O15_Å": 2.21, "bonded": "Co to 3 Co; C to 1 Co; C to 2 Co; C to 3 Co (×2); O to 1 Co"}, "after": {"eV_against_the_top_on_the_structures_mesh": -0.43, "parting_Co1–O15_Å": 3.93, "bonded": "Co to 3 Co; C to 1 Co; C to 3 Co (×2); C to 2 Co"}}, "at_the_top": {"bonds_to_the_slab_Å": {"Co1–Co(s)": [2.41, 2.55, 2.77], "C5–Co(s)": [2.34], "C7–Co(s)": [2.08, 2.2], "C12–Co(s)": [1.91, 2.23, 2.23], "O13–Co(s)": [2.11], "C14–Co(s)": [1.91, 1.92, 1.93]}, "own_bonds_Å": {"Co1–C2": 2.03, "C2–C5": 1.43, "C5–C7": 1.45, "Co1–C10": 1.76, "C10–O11": 1.15, "Co1–C12": 1.82, "C12–O13": 1.24, "Co1–O15": 2.21, "C14–O15": 1.23}, "bader_charge_e": -1.15, "bader_charges_e": {"Co1": 0.59, "C2": -0.11, "C5": -0.1, "C7": -0.27, "C10": 0.97, "O11": -1.1, "C12": 0.43, "O13": -1.09, "C14": 0.42, "O15": -1.07}, "work_function_eV": {"clean": 5.22, "with_it": 5.02}, "d_band_centre_of_the_bonded_atoms_when_clean_eV": -1.39, "moment_of_the_cell_μB": {"clean": 165.6, "with_it": 162.39}, "largest_move_of_a_slab_atom_Å": 0.18, "wavenumbers_cm-1": "28i 50 60 98 106 113 145 165 172 207 215 229 244 277 290 326 360 381 406 418 444 471 493 497 558 705 728 879 924 926 989 1059 1164 1201 1303 1389 1433 1473 1521 2006 2527 2857 2973 3003 3086", "structure_Å": "Co1 0.00 0.00 2.07; C2 -0.87 -1.34 3.33; H3 -1.60 -0.75 3.89; H4 -0.07 -1.78 3.94; C5 -1.39 -2.21 2.32; H6 -0.76 -3.09 2.11; C7 -2.76 -2.30 1.84; H8 -3.11 -3.38 1.89; H9 -3.49 -1.66 2.36; C10 0.81 0.87 3.37; O11 1.38 1.43 4.20; C12 1.53 -0.86 1.56; O13 2.56 -1.29 2.10; C14 -1.88 1.46 1.26; O15 -1.78 1.26 2.46; Co(s) 0.55 -1.39 0.01; Co(s) -0.69 0.80 -0.09; Co(s) 1.74 0.79 0.07; Co(s) -1.89 -1.40 0.18; Co(s) -3.17 -3.51 0.05; Co(s) 3.08 -1.39 0.06; Co(s) -3.20 0.79 0.01; Co(s) -1.93 2.95 0.05"}}, "notes": ["Whatever has over nine atoms other than H is in a wider cell than the rest. Each energy is taken against its own cell's clean slab."], "doubts": ["Some of these results are doubtful; see the notes after them."], "notes_on_the_results": {"doubts": ["Co(CH2CHCH2)(CO)3* has a ligand that touches its Co only by another atom than the usual C, which is 2.51 Å away.", "Co(CH2CHCH2)(CO)3* changes the cell's moment by -3.0 μB in rev-vdW-DF2, but by +0.1 in r²SCAN+rVV10, so their magnetic states may differ.", "Co(CH2CHCH2)(CO)2* changes the cell's moment by -2.1 μB in rev-vdW-DF2, but by +0.0 in r²SCAN+rVV10, so their magnetic states may differ.", "The top changes the cell's moment by -3.2 μB in rev-vdW-DF2, but by +0.1 in r²SCAN+rVV10, so their magnetic states may differ.", "On PET-MAD the molecule broke as it landed in 39 of 112 tries, so it probably also has a faster way to split than this one."]}, "run_times": ["a search for a fragment's poses with the learned potential PET-MAD (115 atoms): 2,451 s on 16 vCPUs (AMD EPYC).", "a search for a step's saddles with the learned potential PET-MAD (115 atoms): 2,932 s on 16 vCPUs (AMD EPYC).", "rev-vdW-DF2 search for a saddle and its ends in our DFT code, with the learned potential PET-MAD choosing the steps, 3 runs (115 atoms): 5,011 to 9,400 s each on 16 vCPUs (AMD EPYC, Intel Xeon).", "rev-vdW-DF2 relaxation of a slab in our DFT code (100 atoms): 225 s on 16 vCPUs (AMD EPYC).", "rev-vdW-DF2 single point on a slab in our DFT code, with a search for lower electronic states, 3 runs (100 to 115 atoms): 259 to 492 s each on 16 vCPUs (AMD EPYC, Intel Xeon).", "r²SCAN+rVV10 single point on a slab in our DFT code, with a search for lower electronic states, 2 runs (100 to 115 atoms): 455 to 1,883 s each on 16 vCPUs (AMD EPYC, Intel Xeon).", "optB88-vdW single point on a slab in our DFT code, with a search for lower electronic states, 2 runs (100 to 115 atoms): 285 to 1,010 s each on 16 vCPUs (AMD EPYC, Intel Xeon).", "RPBE single point on a slab in our DFT code, with a search for lower electronic states, 2 runs (100 to 115 atoms): 281 to 361 s each on 16 vCPUs (AMD EPYC).", "searches for saddles and their ends with a learned potential, and not DFT (115 atoms): 39 s on one shared H100.", "rev-vdW-DF2 force constants of an adsorbate by finite differences in our DFT code, 3 runs (115 atoms): 1,404 to 2,613 s each on 16 vCPUs (AMD EPYC, Intel Xeon)."]}